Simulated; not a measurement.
{"formula": "CaCo2B6", "space_group": "Immm", "property": "Bader charges", "method": {"name": "r²SCAN, with Bader's analysis of the density", "program": "our DFT code", "known_error": "In our tests on over 100 crystals, our DFT code's and VASP's mean charges of an element differed by 0.01 e in the median, and by about 0.3 e at most, in perchlorates, where our DFT code's match a calculation with all the electrons."}, "notes": ["Sites are numbered by element in the order of the structure's list, and are given only where an element's atoms differ by 0.05 e or more.", "A Bader charge is not an oxidation state: in a salt it's usually smaller, and in an alloy it also counts how the atoms share the space.", "Our own script averages the atoms' charges, and gives any maximum of the density on a bond between two like atoms of a non-metal or metalloid to those atoms.", "Electrons between the atoms, as in an electride, count as an atom's unless the density has a maximum there.", "The remaining notes are on the crystal's structure and ground state.", "r²SCAN puts the magnetic metals Cr, Fe and Co too low in energy beside many of their compounds, so one that has been made can seem unstable, most of all where that element is among its competing phases."], "values": {"mean_charges_e": {"Ca": 1.38, "Co": 0.28, "B": -0.32}, "charges_of_unlike_sites_e": {"B1": -0.4, "B2": -0.29}, "mean_basin_volumes_Å3": {"Ca": 11.2, "Co": 9.5, "B": 8.1}}, "structure": {"cell": {"a": 3.096, "b": 6.206, "c": 8.21}, "sites": [["Ca", "2a", 0, 0, 0], ["Co", "4j", 0.5, 0, 0.3405], ["B", "4h", 0, 0.14, 0.5], ["B", "8l", 0, 0.2345, 0.3047]], "relaxed_in": "r²SCAN", "starting_structure": "a calculated one from the Open Quantum Materials Database"}, "ground_state": {"method": "r²SCAN", "program": "our DFT code", "energy_above_hull_meV_per_atom": 49, "magnetic_order": "none"}, "run_times": {"this_property": ["Our DFT code, r²SCAN single point with Bader charges (9 atoms, 1,152 k-points): 25 s on 4 vCPUs (AMD EPYC)."]}}